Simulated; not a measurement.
{"step": "Ir(CH2CHCHCH2)(Cp)* + H* → Ir(CH2CHCHCH2)* + CpH*", "abbreviations": {"CpH": "cyclopentadiene, C5H6", "Cp": "cyclopentadienyl, C5H5"}, "face": "Ir(211)", "about": "Part of a network of reactions for the thermal atomic layer deposition of Ir on itself. The slab was cut from the crystal at rev-vdW-DF2's lattice (a = 3.859 Å), and is 8.5 Å thick, with its lowest 50% of atoms held. It has (111) terraces three atoms wide, between (100) steps. In rev-vdW-DF2's tests of this slab with Cl, CO and an adatom, a finer k-mesh than the energies' moved an energy of adsorption by up to 0.008 eV (0.4%), a wider cell (where the site was the same) by 0.009 eV (0.5%), and more held layers by 0.02 eV (1.2%), where the percentages are of those energies' mean size.", "method": "Plane-wave PAW DFT in our DFT code. rev-vdW-DF2 made the structures and vibrations, from starts that learned potentials proposed, and r²SCAN+rVV10, optB88-vdW and RPBE are single points on those structures. optB88-vdW is close kin to rev-vdW-DF2, so their agreement shows little, and RPBE has no dispersion, so it binds large fragments too weakly. A star marks what is adsorbed. Each fragment is alone in its cell on a clean face, where a film that grows is crowded and rough. Energies are electronic, with no zero-point energy unless they say so. The slab is Ir120, with its lowest 60 atoms held, in a cell of 1.82 nm² by 25 Å, with a dipole correction. Its k-mesh is 2×2 shifted for structures and 2×2 shifted for energies, which are extrapolated from a Gaussian smearing of 0.2 eV. Each energy had a search for lower electronic states. rev-vdW-DF2's also tested for a magnet, and the other methods have spin only where it found one. Wavenumbers are with the slab held still, so by the reduced mass the stretch of a bond to one of its atoms is too low, by up to about half where that atom is much the lighter. Reactants and products are each at their lowest found, and apart, from runs that aren't among those timed here. For a metal complex that any cycle doses, a whole silane, H2, O2, O3 and N2O, that is only among the forms in which it lands from the gas. Atoms count as bonded within 1.22 times the sum of their covalent radii plus 0.1 Å, and hollows of different stacking aren't told apart.", "search": "The learned potential PET-MAD began 32 scans, and refined the lowest, which it also tried at 24 other places. Another learned potential climbed from 32 copies of the lowest tops. A second search began from a low pose of Ir(CH2CHCHCH2)(Cp)* that DFT had relaxed. DFT tried 1 of the lowest paths, and a lower one may exist. Moves between sites and conformers are taken to be faster than the step. One calculator jumped between all these structures, which is the likely cause of any warning on its trajectory's energy.", "known_errors": ["Against 15 barriers of small molecules on Ru, Rh, Ir and NiAl, derived from measurements (three are those of functionals that match molecular beams, one of them RPBE), the mean absolute error was 0.41 eV (46% of the mean size) in rev-vdW-DF2, 0.50 (55%) in r²SCAN+rVV10, 0.35 (39%) in optB88-vdW and 0.16 (18%) in RPBE. On average rev-vdW-DF2 put the 7 from the gas 0.56 eV (77%) too low, the 5 splittings on the surface 0.29 eV (31%) too low and the 3 recombinations 0.28 eV (22%) too high. In rev-vdW-DF2, 29 differences between them of over 0.2 eV (0.87 on average) were 58% off, and 86% had the right sign. So rev-vdW-DF2 missed our pass mark (0.2 eV and 25%, with differences under 50% off and 85% right in sign). RPBE met it. Trends between faces are barely tested. No measured case had a halogen, a precursor or a large ligand, or was on Mo or a silicide.", "In all 26 whole reactions that were checked against tabulated enthalpies (of metal halides, carbonyls and RuO₄), all four methods put the way from the gaseous precursor to the film too far uphill, by a mean 1.6 to 1.9 eV a molecule (47% to 57% of the mean size). Their spread doesn't show this error, and how it's shared among the steps is unknown.", "A random 162 steps were searched again on PET-MAD alone, about three times as hard and from another seed. In rev-vdW-DF2 its top was over 0.1 eV lower (about 14% of a typical barrier) in 24, and that much higher in 11. Only 10 of the lower ones were converged saddles that lead to the products, and those were at most 0.5 eV lower.", "As a test of the program alone, VASP made r²SCAN+rVV10 single points on the same structures for 1099 steps of smaller fragments without spin. Its barriers differed from our DFT code's by a mean 0.004 eV (0.6% of their mean size), and by at most 0.03."], "outcome": "The top is a saddle that was converged on DFT's forces, with a negative curvature along its mode. DFT relaxations from its two sides gave the structures before and after it. Those could stop at 0.05 eV/Å, so either may be a shelf and no true minimum. It's the highest point of a path of several stages, not all of which DFT followed. The reactants are still whole on both sides of this saddle, so it only changes how they're bound. A further search went on from there towards the products, and its top lies 1.23 eV lower in rev-vdW-DF2.", "reaction_energy_eV": {"rev-vdW-DF2": -1.53, "r²SCAN+rVV10": -1.54, "optB88-vdW": -1.63, "RPBE": -2.01, "range": "0.48 eV, 29% of their mean size (0.10 eV without RPBE)", "signs": "agree"}, "in_rev-vdW-DF2": {"apart": {"Ir(CH2CHCHCH2)(Cp)*": "Ir to 5 Ir; C to 1 Ir (×5)", "H*": "H to 2 Ir", "Ir(CH2CHCHCH2)*": "Ir to 5 Ir; C to 1 Ir (×3)", "CpH*": "C to 1 Ir (×4)"}, "along_the_path": {"before": {"eV_against_the_top_on_the_structures_mesh": -0.17, "parting_Ir1–C12_Å": 2.18, "forming_C20–H22_Å": 3.48, "bonded": "Ir to 3 Ir; C to 1 Ir (×3); H to 3 Ir"}, "top": {"eV_against_the_top_on_the_structures_mesh": 0.0, "parting_Ir1–C12_Å": 2.13, "forming_C20–H22_Å": 3.59, "bonded": "Ir to 3 Ir; C to 1 Ir (×3); H to 3 Ir"}, "after": {"eV_against_the_top_on_the_structures_mesh": -1.52, "parting_Ir1–C12_Å": 2.11, "forming_C20–H22_Å": 4.44, "bonded": "Ir to 5 Ir; C to 1 Ir (×5); H to 2 Ir"}}, "at_the_top": {"bonds_to_the_slab_Å": {"Ir1–Ir(s)": [2.59, 2.85, 2.89], "C2–Ir(s)": [2.11], "C9–Ir(s)": [2.13], "C18–Ir(s)": [2.16], "H22–Ir(s)": [1.84, 1.84, 1.96]}, "own_bonds_Å": {"Ir1–C5": 2.24, "C2–C5": 1.51, "Ir1–C7": 2.16, "C5–C7": 1.44, "C7–C9": 1.48, "Ir1–C12": 2.13, "Ir1–C14": 2.38, "C12–C14": 1.45, "C14–C16": 1.4, "C16–C18": 1.48, "Ir1–C20": 2.28, "C12–C20": 1.43, "C18–C20": 1.49}, "bader_charge_e": -0.11, "bader_charges_e": {"Ir1": 0.28, "C2": -0.15, "C5": -0.06, "C7": -0.05, "C9": -0.11, "C12": -0.09, "C14": -0.06, "C16": -0.05, "C18": -0.09, "C20": -0.09}, "work_function_eV": {"clean": 5.53, "with_it": 4.54}, "d_band_centre_of_the_bonded_atoms_when_clean_eV": -2.11, "largest_move_of_a_slab_atom_Å": 0.2, "wavenumbers_cm-1": "91i 54 75 105 117 127 171 195 209 229 280 294 320 350 380 452 498 509 527 559 573 656 720 747 762 770 778 828 840 863 869 898 904 925 927 987 1001 1021 1032 1037 1047 1076 1102 1137 1170 1172 1242 1250 1326 1333 1346 1362 1386 1394 1413 2517 2837 2943 2975 2986 3006 3009 3024 3107 3120 3138", "structure_Å": "Ir1 0.00 0.00 1.36; C2 -0.17 -3.36 1.84; H3 -0.80 -3.95 2.54; H4 0.83 -3.82 1.82; C5 -0.08 -1.97 2.42; H6 0.76 -1.90 3.12; C7 -1.23 -1.15 2.71; H8 -1.28 -0.61 3.66; C9 -2.50 -1.51 2.04; H10 -2.84 -2.54 2.23; H11 -3.32 -0.80 2.25; C12 0.95 0.58 3.17; H13 0.67 0.04 4.07; C14 0.42 1.86 2.78; H15 -0.45 2.35 3.22; C16 1.30 2.44 1.86; H17 1.24 3.48 1.52; C18 2.42 1.52 1.55; H19 3.43 1.97 1.83; C20 2.05 0.30 2.30; H21 2.72 -0.56 2.39; H22 1.41 -2.21 -0.17; Ir(s) 0.61 -0.86 -1.34; Ir(s) -2.15 1.33 0.04; Ir(s) -1.78 -1.36 0.04; Ir(s) -1.11 -3.99 0.06; Ir(s) 2.52 0.95 -0.53; Ir(s) 1.17 -3.59 -1.37; Ir(s) 3.13 -1.77 -0.68"}}, "notes": ["Whatever has over nine atoms other than H is in a wider cell than the rest. Each energy is taken against its own cell's clean slab."], "run_times": ["a search for a fragment's poses with the learned potential PET-MAD (141 atoms): 1,799 s on 16 vCPUs (AMD EPYC).", "a search for a step's saddles with the learned potential PET-MAD, 3 runs (142 atoms): 5,771 to 9,860 s each on 16 vCPUs (Intel Xeon).", "rev-vdW-DF2 search for a saddle and its ends in our DFT code, with the learned potential PET-MAD choosing the steps, 3 runs (142 atoms): 1,689 to 40,026 s each on 16 vCPUs (AMD EPYC, Intel Xeon).", "rev-vdW-DF2 relaxation of a slab in our DFT code (120 atoms): 117 s on 16 vCPUs (AMD EPYC).", "rev-vdW-DF2 single point on a slab in our DFT code, with a search for lower electronic states, 3 runs (120 to 142 atoms): 74 to 730 s each on 16 vCPUs (AMD EPYC, Intel Xeon).", "r²SCAN+rVV10 single point on a slab in our DFT code, with a search for lower electronic states, 2 runs (120 to 142 atoms): 294 to 356 s each on 16 vCPUs (AMD EPYC).", "optB88-vdW single point on a slab in our DFT code, with a search for lower electronic states, 2 runs (120 to 142 atoms): 106 to 109 s each on 16 vCPUs (AMD EPYC, Intel Xeon).", "RPBE single point on a slab in our DFT code, with a search for lower electronic states, 2 runs (120 to 142 atoms): 67 to 81 s each on 16 vCPUs (AMD EPYC).", "searches for saddles and their ends with a learned potential, and not DFT (142 atoms): 34 s on one shared H100.", "rev-vdW-DF2 relaxation of a held top in our DFT code, with the learned potential PET-MAD choosing the steps (142 atoms): 244 s on 16 vCPUs (AMD EPYC).", "rev-vdW-DF2 force constants of an adsorbate by finite differences in our DFT code, 4 runs (142 atoms): 1,747 to 3,227 s each on 16 vCPUs (AMD EPYC, Intel Xeon)."]}